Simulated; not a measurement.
{"material": "amorphous SiO₂/largely crystalline HfO₂ with an oxide layer of 75% Pb and 25% Sr", "family": "dipole layers between amorphous silica and largely crystalline hafnia", "design": {"dopant": "Pb", "codopant": "Sr", "share": 25}, "added_cations_1e14_per_cm2": {"Pb": 5.44, "Sr": 1.81}, "method": "Learned potentials made this structure. NEP89 quenched the two films, and PET-MAD relaxed them, and then, with every mass set to 25 u, melted the middle of the stack at 5000 K, held it at 3200 K for 4.5 ps, cooled it to 1400 K in 9 ps and then to 100 K, and relaxed it. r²SCAN at 500 eV (PAW, Γ point, dipole correction) then relaxed it for up to 12 steps, towards 0.12 eV/Å. Atoms tagged 0 stayed where the potentials put them, and those tagged 2 moved as one body. The undoped stacks' and crystalline oxides' values were calculated beforehand in the DFT code, with the same PAW files. A threshold shift is the vacuum step of a blank, which is the same stack with a layer of HfO₂, less this stack's.", "check_against_measurements": "This method missed its check: for six elements, differences between mean shifts were 0.32 V off, where 0.25 was allowed and predicting no change gives 0.44. That supports a large change's direction, and not its size. The other quantities are unchecked. No measured shift was compared for Pb. Measured with Sr alone, in other stacks: the most negative of five caps of unknown dose (Kirsch et al., Applied Physics Letters, 2008), whose shifts were 0.25 to 0.6 V in size (Sivasubramani et al., VLSI Symposium 2007).", "limits": "There is no silicon channel, gate metal or fixed charge, and the layer was put at the interface by hand. The potentials have no explicit long-range electrostatics. PET-MAD's energies favour large dipoles more than r²SCAN's do, so it probably exaggerates differences between layers. The slab's free faces can set its gap. The melt's height is fixed by an assumed volume for each oxide, which the added thickness mostly repeats.", "note": "This is one small glass. Its step scatters from glass to glass by 0.6 to 1.2 V, depending on the layer, so only the mean of many is a prediction. A state's shares are as the DFT code divides it among the atoms, and another division would give other shares.", "zero_of_the_shifts": "The blank only adds HfO₂ to HfO₂, which should shift nothing, yet its vacuum step lies 0.26 ± 0.05 V from that of the stack with no layer, for an unknown cause. So the zero of these shifts is unsure by about that much, and those from the blank were mostly more negative than the measured ones.", "threshold_shift_of_all_cells_V": {"mean": -1.01, "standard_error": 0.082, "cells": 128, "mean_from_the_stack_with_no_layer": -0.745}, "r2SCAN": {"vacuum_step_hafnia_less_silica_eV": -1.417, "slab_gap_eV": 3.444, "highest_filled_state_shares": {"Si": 0.04, "O": 0.88, "Hf": 0.01, "Sr": 0.0, "Pb": 0.07}, "lowest_empty_state_shares": {"Si": 0.02, "O": 0.43, "Hf": 0.05, "Sr": 0.01, "Pb": 0.49}, "threshold_shift_V": 0.15, "largest_force_left_eV_per_angstrom": 0.253, "dopants": {"Pb": {"effective_coordination_number": 3.47, "oxygen_bond_angstrom": 2.351, "share_of_its_oxygens_on_Si": 0.4, "share_of_its_oxygens_on_Hf": 0.6}, "Sr": {"effective_coordination_number": 4.79, "oxygen_bond_angstrom": 2.476, "share_of_its_oxygens_on_Si": 0.67, "share_of_its_oxygens_on_Hf": 0.33}}, "Si_O_Si_bridges": 45, "oxygens_on_one_Si": 7, "O_O_bonds": 0}, "structure_from_the_learned_potentials": {"cell_angstrom": [10.5, 10.5, 30.0], "elements": "Si O Si O O O O O O Si O O Si O O O Si O O O Si O O O Si O O O O O Si O Si Si Si Si Si Si O O O O O Si Si O O O Si O O Si O Si Si O O Si O Si O O O O Si O O O O O Si O O O O Hf O O O O Hf O O Hf O Hf Hf O O O O O Hf O Hf O Hf O Hf Hf Hf O Hf O Hf O Hf O Hf O O Hf O O Hf O Hf O O O O O O Hf Hf Hf Hf O O O O Hf O O O O O O O O O Hf O O Sr Pb O Pb O O Pb Pb Sr Pb Pb O O O O O", "tags": "1101011001111011100000001111101011110001110010010010100110011011100100011222211212221212111121121112121222112221121122111211122112222222111122121111111111111111", "positions_angstrom": [[7.904, 4.698, 13.445], [8.235, 3.28, 14.155], [9.562, 9.841, 6.769], [10.179, 8.071, 12.243], [8.583, 8.67, 6.161], [9.111, 5.822, 13.153], [3.473, 9.904, 12.654], [3.155, 3.699, 8.324], [9.185, 4.072, 6.064], [3.292, 5.688, 11.653], [2.816, 0.387, 10.271], [9.39, 0.091, 11.511], [7.94, 8.388, 9.895], [2.905, 9.26, 8.057], [3.993, 8.593, 10.406], [5.722, 3.476, 10.141], [2.744, 9.36, 9.656], [1.441, 1.63, 7.76], [7.373, 2.01, 6.244], [2.531, 6.176, 7.774], [7.741, 3.559, 6.695], [5.068, 5.57, 8.054], [2.299, 7.861, 5.834], [6.284, 1.317, 8.515], [2.455, 0.436, 11.857], [1.374, 3.03, 10.087], [9.485, 8.815, 9.825], [4.78, 5.181, 12.077], [7.352, 0.254, 13.055], [8.574, 0.166, 7.786], [7.828, 9.575, 14.256], [7.752, 3.458, 8.351], [4.052, 8.478, 12.034], [6.86, 2.545, 9.424], [5.762, 3.898, 11.723], [7.798, 0.328, 11.408], [7.122, 0.737, 7.259], [2.515, 6.272, 6.156], [0.587, 4.054, 7.78], [1.031, 10.236, 12.246], [5.364, 2.713, 12.713], [3.312, 5.763, 10.079], [2.121, 0.061, 5.856], [1.067, 1.28, 6.191], [8.759, 7.286, 12.447], [4.037, 5.784, 5.68], [10.129, 0.573, 5.857], [1.337, 8.823, 10.23], [3.575, 5.255, 8.608], [0.416, 9.106, 7.281], [7.246, 4.481, 11.987], [7.108, 8.424, 6.86], [6.886, 5.49, 14.446], [5.492, 5.781, 6.494], [1.964, 9.177, 6.731], [7.091, 9.639, 10.562], [5.358, 8.086, 12.834], [1.657, 3.068, 8.496], [7.347, 8.009, 8.42], [1.443, 3.229, 11.699], [7.938, 7.189, 11.04], [6.373, 9.893, 6.701], [3.022, 7.147, 12.344], [2.231, 4.605, 12.149], [10.485, 9.294, 11.11], [0.985, 2.749, 5.482], [1.237, 5.369, 5.608], [7.567, 1.783, 10.711], [6.233, 7.219, 6.228], [6.572, 4.59, 6.168], [0.334, 4.105, 6.179], [7.916, 8.112, 13.558], [1.598, 6.959, 15.745], [2.343, 8.187, 22.698], [0.58, 3.253, 24.513], [4.092, 7.073, 22.984], [5.837, 5.666, 22.499], [1.658, 0.426, 15.907], [5.637, 9.318, 19.463], [7.596, 0.446, 24.45], [5.79, 0.67, 20.296], [4.088, 3.257, 24.511], [0.586, 0.444, 24.455], [4.085, 1.822, 22.986], [9.277, 9.996, 14.762], [0.592, 7.07, 22.991], [0.208, 4.094, 18.433], [7.583, 3.256, 24.509], [7.564, 1.399, 20.966], [6.74, 9.585, 15.478], [0.96, 7.211, 20.813], [0.657, 1.777, 20.966], [9.334, 4.406, 24.086], [2.187, 8.294, 18.687], [8.341, 4.884, 20.525], [2.33, 0.41, 22.501], [9.448, 0.958, 20.34], [2.472, 0.302, 19.427], [5.665, 9.175, 17.156], [2.334, 4.405, 24.086], [1.954, 9.149, 20.5], [5.835, 2.938, 22.691], [2.776, 7.031, 17.352], [4.084, 5.697, 24.452], [0.582, 1.82, 22.984], [4.098, 8.505, 24.513], [5.774, 7.075, 19.779], [9.03, 3.114, 19.519], [5.837, 4.407, 24.08], [7.591, 8.506, 24.511], [5.842, 8.19, 22.689], [5.023, 3.884, 18.65], [1.162, 4.202, 20.316], [9.335, 5.666, 22.505], [2.38, 2.498, 20.103], [9.4, 5.631, 19.152], [9.345, 9.658, 24.082], [9.345, 8.188, 22.697], [6.538, 4.992, 19.684], [4.143, 1.596, 20.9], [4.472, 0.22, 17.212], [0.596, 8.503, 24.518], [3.96, 7.248, 20.86], [2.616, 0.94, 17.492], [2.496, 5.745, 20.225], [7.587, 1.822, 22.98], [5.844, 9.655, 24.081], [7.639, 6.985, 20.801], [4.228, 6.046, 18.609], [5.839, 0.413, 22.499], [7.583, 5.698, 24.458], [7.591, 7.073, 22.985], [4.088, 0.446, 24.454], [2.333, 2.934, 22.701], [9.34, 0.413, 22.494], [2.328, 5.662, 22.503], [8.587, 0.217, 18.72], [4.318, 7.985, 16.416], [10.064, 4.3, 16.554], [5.956, 4.166, 16.93], [0.586, 5.695, 24.463], [2.343, 9.655, 24.086], [3.716, 4.137, 20.342], [9.334, 2.94, 22.692], [10.039, 1.522, 13.75], [9.436, 8.003, 19.362], [3.456, 2.7, 18.182], [4.901, 6.539, 14.328], [6.08, 2.117, 18.927], [0.098, 9.712, 20.435], [7.951, 2.02, 17.642], [0.658, 5.073, 14.796], [1.074, 9.059, 14.569], [6.212, 2.104, 14.555], [7.596, 5.606, 16.71], [1.037, 2.274, 18.365], [6.596, 7.475, 17.992], [1.708, 5.527, 18.249], [2.367, 1.978, 12.322], [0.065, 3.306, 12.437]]}, "structure_after_r2SCAN": {"cell_angstrom": [10.5, 10.5, 30.0], "elements": "Si O Si O O O O O O Si O O Si O O O Si O O O Si O O O Si O O O O O Si O Si Si Si Si Si Si O O O O O Si Si O O O Si O O Si O Si Si O O Si O Si O O O O Si O O O O O Si O O O O Hf O O O O Hf O O Hf O Hf Hf O O O O O Hf O Hf O Hf O Hf Hf Hf O Hf O Hf O Hf O Hf O O Hf O O Hf O Hf O O O O O O Hf Hf Hf Hf O O O O Hf O O O O O O O O O Hf O O Sr Pb O Pb O O Pb Pb Sr Pb Pb O O O O O", "tags": "1101011001111011100000001111101011110001110010010010100110011011100100011222211212221212111121121112121222112221121122111211122112222222111122121111111111111111", "positions_angstrom": [[8.009, 4.759, 13.319], [8.346, 3.435, 14.173], [9.562, 9.841, 6.769], [10.296, 8.101, 12.134], [8.583, 8.67, 6.161], [9.216, 5.857, 12.973], [3.586, 9.88, 12.627], [3.155, 3.699, 8.324], [9.185, 4.072, 6.064], [3.38, 5.714, 11.597], [2.979, 0.366, 10.225], [9.575, 0.139, 11.222], [8.007, 8.416, 9.851], [2.905, 9.26, 8.057], [4.11, 8.56, 10.394], [5.718, 3.43, 10.124], [2.862, 9.336, 9.643], [1.441, 1.63, 7.76], [7.373, 2.01, 6.244], [2.531, 6.176, 7.774], [7.741, 3.559, 6.695], [5.068, 5.57, 8.054], [2.299, 7.861, 5.834], [6.284, 1.317, 8.515], [2.586, 0.413, 11.8], [1.4, 3.033, 10.113], [9.576, 8.718, 9.725], [4.93, 5.309, 11.853], [7.576, 0.301, 12.924], [8.574, 0.166, 7.786], [8.14, 9.741, 14.114], [7.752, 3.458, 8.351], [4.172, 8.455, 12.026], [6.881, 2.538, 9.408], [5.833, 3.942, 11.664], [8.001, 0.392, 11.306], [7.122, 0.737, 7.259], [2.515, 6.272, 6.156], [0.587, 4.054, 7.78], [1.158, 10.236, 12.116], [5.366, 2.922, 12.792], [3.21, 5.796, 10.041], [2.121, 0.061, 5.856], [1.067, 1.28, 6.191], [8.864, 7.362, 12.369], [4.037, 5.784, 5.68], [10.129, 0.573, 5.857], [1.442, 8.795, 10.152], [3.575, 5.255, 8.608], [0.416, 9.106, 7.281], [7.353, 4.448, 11.884], [7.108, 8.424, 6.86], [7.038, 5.673, 14.268], [5.492, 5.781, 6.494], [1.964, 9.177, 6.731], [7.225, 9.713, 10.491], [5.436, 8.026, 12.874], [1.657, 3.068, 8.496], [7.347, 8.009, 8.42], [1.602, 3.174, 11.72], [7.954, 7.254, 11.031], [6.373, 9.893, 6.701], [3.086, 7.152, 12.316], [2.429, 4.552, 12.161], [10.591, 9.309, 10.973], [0.985, 2.749, 5.482], [1.237, 5.369, 5.608], [7.668, 1.846, 10.661], [6.233, 7.219, 6.228], [6.572, 4.59, 6.168], [0.334, 4.105, 6.179], [8.158, 8.214, 13.55], [1.904, 7.082, 15.492], [2.714, 8.012, 22.296], [0.951, 3.079, 24.112], [4.462, 6.898, 22.583], [6.208, 5.492, 22.097], [1.913, 0.506, 15.55], [6.042, 9.151, 19.116], [7.967, 0.272, 24.048], [6.158, 0.52, 19.916], [4.458, 3.083, 24.11], [0.957, 0.27, 24.054], [4.456, 1.648, 22.585], [9.587, 10.198, 14.592], [0.962, 6.896, 22.59], [0.625, 3.947, 17.979], [7.954, 3.082, 24.107], [7.933, 1.254, 20.556], [7.124, 9.782, 15.394], [1.319, 7.048, 20.43], [1.01, 1.62, 20.584], [9.705, 4.231, 23.685], [2.598, 8.12, 18.383], [8.777, 4.737, 20.093], [2.701, 0.235, 22.1], [9.822, 0.805, 19.936], [2.798, 0.141, 19.096], [6.036, 9.081, 16.894], [2.704, 4.23, 23.685], [2.296, 9.016, 20.165], [6.206, 2.763, 22.29], [3.13, 6.922, 16.98], [4.455, 5.522, 24.051], [0.952, 1.645, 22.583], [4.469, 8.331, 24.111], [6.156, 6.876, 19.402], [9.411, 2.957, 19.079], [6.208, 4.232, 23.679], [7.962, 8.331, 24.109], [6.213, 8.015, 22.288], [5.346, 3.741, 18.303], [1.522, 4.062, 19.9], [9.706, 5.491, 22.104], [2.731, 2.357, 19.76], [9.811, 5.467, 18.688], [9.716, 9.484, 23.68], [9.716, 8.013, 22.296], [6.959, 4.802, 19.246], [4.52, 1.443, 20.504], [4.755, 0.045, 16.936], [0.967, 8.328, 24.117], [4.346, 7.088, 20.483], [2.929, 0.815, 17.169], [2.858, 5.616, 19.827], [7.958, 1.647, 22.579], [6.215, 9.48, 23.68], [8.043, 6.8, 20.39], [4.634, 5.87, 18.259], [6.21, 0.239, 22.097], [7.954, 5.524, 24.057], [7.962, 6.898, 22.584], [4.459, 0.272, 24.053], [2.704, 2.759, 22.3], [9.711, 0.238, 22.093], [2.699, 5.487, 22.101], [8.91, 0.02, 18.345], [4.746, 7.846, 16.118], [10.756, 3.917, 16.016], [6.12, 4.025, 16.491], [0.956, 5.52, 24.062], [2.714, 9.481, 23.685], [4.075, 3.993, 19.983], [9.705, 2.766, 22.291], [10.556, 1.866, 14.512], [9.776, 7.878, 18.875], [3.782, 2.55, 17.833], [4.94, 6.365, 14.229], [6.426, 1.951, 18.513], [0.421, 9.54, 20.019], [8.288, 1.816, 17.282], [0.833, 5.248, 14.254], [1.261, 9.066, 14.265], [6.328, 2.198, 14.558], [7.858, 5.397, 16.419], [1.361, 2.079, 18.039], [7.004, 7.305, 17.628], [2.122, 5.368, 17.84], [2.564, 1.952, 12.27], [0.321, 3.283, 12.631]]}, "run_times": ["melt and quench of 2 cells with the learned potential PET-MAD, 64 runs (160 atoms): 2,044 to 4,398 s each on 4 vCPUs (AMD EPYC, Intel Xeon).", "r²SCAN relaxation, 128 runs (160 atoms): 132 to 1,260 s each on 16 vCPUs (AMD EPYC, Intel Xeon).", "HSE06 single point, 4 runs (160 atoms): 402 to 963 s each on 16 vCPUs (AMD EPYC, Intel Xeon)."]}